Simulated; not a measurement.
{"formula": "La4AgGa12", "space_group": "Im-3m", "property": "optical response and colour of a metal", "method": {"name": "r²SCAN", "program": "dft", "known_error": "In our tests on 21 metals, its reflectance near 633 nm missed the measured one by 4 percentage points in the median, but by 19 to 28 in copper, TiN and AuAl₂, and in an earlier test by 38 in VN."}, "notes": ["The spectrum is that of independent particles, without local fields or spin–orbit coupling. The free electrons' damping isn't calculated, but taken as 0.1 eV. The transitions between bands are smeared by 0.1 eV, and their lifetimes, which would smooth peaks and dips, are left out.", "A reflectance is a flat surface's at normal incidence, and the colour is that of its mirror reflection in daylight. They and ε are means over polarisations. The film is free-standing and has that mean ε, and the sunlight is AM1.5G. The sphere is far smaller than the wavelength, and a value for a range is a mean over photon energy. The dip is the lowest clear local minimum from 390 to 750 nm, and its place is only rough.", "r²SCAN misplaces the f levels of La, so the transitions from or to them are unreliable.", "The lowest plasmon is taken as the first energy at which ε₁ rises through zero with an ε₂ under 2, or under 5 if that zero is sharp. The strongest peak of energy loss can lie far higher. Over 8 eV ε₁ often grazes zero, so the plasmon can be many eV wide, and another zero could have counted. Its energy hasn't been tested against measurement."], "values": {"unscreened_plasma_energy_of_free_electrons_eV": 4.02, "lowest_plasmon_eV": 13.28, "interband_onset_eV": null, "reflectance_percent": {"450 nm": 64, "550 nm": 69, "633 nm": 65, "650 nm": 65}, "permittivity_at_633_nm": {"ε1": -8.3, "ε2": 30}, "dip_in_reflectance": {"wavelength_nm": 650, "reflectance_percent": 65}, "interband_ε2": {"0.5 eV": 103, "0.75 eV": 73, "1 eV": 51, "1.25 eV": 40, "1.5 eV": 37, "2 eV": 30, "3 eV": 12, "5 eV": 7.4}, "plasmonic_quality_−ε1/ε2_at_633_nm": 0.28, "colour_CIELAB": {"L*": 86, "a*": -4, "b*": 3, "C*": 5}, "sunlight_absorbed_by_an_opaque_piece_percent": 31, "daylight_through_a_10_nm_film_percent": 15, "absorption_of_a_small_sphere_in_water_um2_per_um3": {"400 to 700 nm": 13, "700 to 1350 nm": 3.6}, "mean_interband_ε2_from_800_to_2500_nm": 58}, "structure": {"cell": {"a": 8.953}, "sites": [["La", "8c", 0.25, 0.25, 0.25], ["Ag", "2a", 0, 0, 0], ["Ga", "12d", 0.25, 0, 0.5], ["Ga", "12e", 0.3124, 0, 0]], "relaxed_in": "r²SCAN", "starting_structure": "a calculated one from the Alexandria database"}, "ground_state": {"method": "r²SCAN", "program": "dft", "energy_above_hull_meV_per_atom": 88, "magnetic_order": "none"}, "notes_on_the_results": {"notes": ["With the transitions between bands, the lowest plasmon lies at 13.28 eV, where the mean ε₁ rises through zero and ε₂, with the free electrons' part, is 0.26.", "The mean ε₂ of the transitions between bands is already over 1 at 0.3 eV, the lowest energy that is looked at, so no onset is given. A clear window, in which it stays under 1 just above the plasmon, is looked for only where the plasmon lies under 5 eV.", "The absorption of a small sphere of it in water has no strong, clear peak between 0.5 and 5 eV, but rises to 71 μm² per μm³ by 5 eV. The sphere's plasmon needs ε₁ near −3.5 and a small ε₂."]}, "run_times": {"this_property": ["r²SCAN single point with independent-particle optics (17 atoms, 6×6×6 k-mesh, 261 bands, k·p interpolation between the k-points): 5.9 min on 4 vCPUs (Intel Xeon)."]}}